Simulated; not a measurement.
{"material": "Fm-3m TaC(100) on P6₃/mmc Ti₂GaN(0001)", "family": "joints between two conductors", "design": {"substrate": "Ti2GaN", "film": "TaC", "fit": 1}, "method": "One abrupt interface between two stoichiometric slabs in vacuum, at 0 K, with the film strained to the substrate. Each crystal was relaxed beforehand in r²SCAN+rVV10 in VASP. The learned potential PET-MAD ranked its faces and endings, and with D3 chose the arrangement, and but for a ferromagnet set the film's thinning and inner displacements and each slab's far face, which DFT holds as they are. r²SCAN+rVV10 in our DFT code (PAW, 480 eV, dipole correction) relaxed up to 6 Å on each side of the interface, and the same atoms of each slab alone, for up to three pairs of endings. The values are those of the pair with the highest work of separation less what its two cuts cost in the potential.", "check_against_measurements": {"summary": "The works were compared with published values for 30 pairs. The 6 pairs of solid elements, whose values rest on estimated surface energies, were 0.27 J/m² off (root mean square), but the 24 of a metal on a carbide, nitride or boride, mostly measured as liquid drops and then raised by 28% (the median by which the solid metals' calculated surface energies exceed their liquids' measured surface tensions), were 1.3 J/m² too high on average, and their differences hardly beat predicting none (1.15 against 1.26 J/m²). The work functions of 41 faces, nearly all of elements, were 0.31 eV off, and 0.11 eV too low on average. Works between other compounds, and the distance, are unchecked. About a fifth of the library was added after this comparison: most of its magnets, ordered alloys and semimetals, every crystal of over 24 atoms, and those with Pr, Nd or a noble gas.", "properties": {"work of separation": {"bar": "missed, with an error in a change of 1.18 J/m², against a bar of 0.45 and 1.44 for predicting no change", "least_change_taken_as_resolved": "1.45 J/m²"}, "contact potential": {"bar": "missed, with an error in a change of 0.41 eV, against a bar of 0.30 and 0.82 for predicting no change", "least_change_taken_as_resolved": "0.45 eV"}}}, "warnings": ["Nothing tests whether the two crystals would react, or whether this interface could be grown. Other faces, endings or oxygen contents can give very different values."], "substrate": {"formula": "Ti2GaN", "space_group": "P6_3/mmc", "lattice_lengths_A": [2.993, 2.993, 13.243], "face": "(0001)", "cells_in_the_ending": 1, "outer_planes_before_relaxing": "Ti, N at 1.2 Å, Ti at 2.3 Å", "bare_work_function_eV": 4.87}, "film": {"formula": "TaC", "space_group": "Fm-3m", "lattice_lengths_A": [4.455, 4.455, 4.455], "face": "(100)", "cells_in_the_ending": 1, "outer_planes_before_relaxing": "TaC, TaC at 2.2 Å", "bare_work_function_eV": 3.68}, "fit": "5 cells of TaC(100) on 6 of Ti₂GaN(0001), with [011] along [11-20], in 46.5 Å² and 108 atoms; the film is strained by −1.3% and −5.0% in the plane and +0.8% along its normal", "values": {"work_of_separation_J_per_m2": 4.18, "shortest_distance_across_A": 2.21, "contact_potential_eV": -1.19}, "standard_errors": {}, "definitions": {"work_of_separation_J_per_m2": "The energy to part the interface into two relaxed slabs, with the film still strained.", "shortest_distance_across_A": "The shortest distance between an atom of the substrate and one of the film.", "contact_potential_eV": "The film's work function less the substrate's, on the bare faces that join."}, "search": ["the learned potential PET-MAD, with D3's dispersion, relaxed 32 placings of 2 pairs of endings, and has a work of separation of 4.83 J/m² for this one", "Ti₂GaN ends, before relaxing and in one cell of its face, in Ti, N at 1.2 Å, Ti at 2.3 Å", "TaC ends, before relaxing and in one cell of its face, in TaC, TaC at 2.2 Å"], "other_endings": [], "bonding": "shortest distance across 2.21 Å (C–Ti, the film's atom first); contacts within 1.17 times their covalent radii and 0.7 Å of both atoms' shortest: C–Ti 21.5 per nm² at 2.21–2.36 Å, Ta–Ti 10.7 per nm² at 2.65–2.87 Å", "structure": {"cell_A": [[2.993, 0.0, 0.0], [0.0, 15.552, 0.0], [0.0, 0.0, 38.4]], "symbols": "Ga Ti N Ti Ga Ti N Ti Ga Ti N Ti Ga Ti N Ti Ga Ti N Ti Ga Ti N Ti Ga Ti N Ti Ga Ti N Ti Ga Ti N Ti Ga Ti N Ti Ga Ti N Ti Ga Ti N Ti Ta C Ta C Ta C Ta C Ta C Ta C Ta C Ta C Ta C Ta C Ta C Ta C Ta C Ta C Ta C Ta C Ta C Ta C Ta C Ta C Ta C Ta C Ta C Ta C Ta C Ta C Ta C Ta C Ta C Ta C", "substrate_atoms": 48, "positions_from_the_learned_potential_A": [[2.99, 1.73, 6.82], [1.49, 0.86, 8.98], [2.99, 0.0, 10.13], [2.99, 1.73, 11.29], [1.5, 0.86, 13.42], [2.99, 1.74, 15.64], [2.99, 15.5, 16.76], [1.49, 0.87, 17.91], [1.49, 4.32, 6.82], [2.99, 3.46, 8.98], [1.49, 2.59, 10.13], [1.49, 4.32, 11.29], [2.99, 3.46, 13.42], [1.5, 4.32, 15.64], [1.5, 2.63, 16.8], [2.99, 3.55, 18.04], [2.99, 6.91, 6.82], [1.49, 6.05, 8.98], [2.99, 5.19, 10.13], [2.99, 6.91, 11.29], [1.5, 6.05, 13.42], [0.0, 6.89, 15.49], [2.99, 5.23, 16.76], [1.5, 6.29, 17.82], [1.49, 9.5, 6.82], [2.99, 8.64, 8.98], [1.49, 7.78, 10.13], [1.49, 9.51, 11.29], [2.99, 8.64, 13.42], [1.5, 9.51, 15.45], [1.5, 7.83, 16.55], [2.99, 8.67, 17.75], [2.99, 12.1, 6.82], [1.49, 11.23, 8.98], [2.99, 10.37, 10.13], [2.99, 12.1, 11.29], [1.5, 11.23, 13.42], [2.99, 12.12, 15.58], [2.99, 10.35, 16.54], [1.49, 11.01, 17.82], [1.49, 14.69, 6.82], [2.99, 13.82, 8.98], [1.49, 12.96, 10.13], [1.49, 14.69, 11.29], [-0.0, 13.82, 13.42], [1.5, 14.67, 15.63], [1.5, 12.9, 16.76], [2.99, 13.7, 18.01], [0.0, 0.92, 31.32], [1.5, 14.92, 31.58], [1.5, 2.47, 29.16], [2.99, 0.92, 29.25], [2.99, 0.92, 26.97], [1.5, 2.47, 26.97], [1.49, 2.49, 24.75], [2.99, 0.92, 24.76], [2.99, 0.92, 22.59], [1.5, 2.47, 22.55], [1.5, 2.44, 20.41], [0.0, 1.03, 19.49], [0.0, 13.36, 31.32], [1.5, 11.81, 31.58], [1.5, 14.92, 29.16], [2.99, 13.36, 29.25], [2.99, 13.36, 26.97], [1.5, 14.92, 26.97], [1.49, 14.9, 24.75], [2.99, 13.35, 24.73], [2.99, 13.38, 22.47], [1.5, 14.92, 22.52], [1.5, 14.99, 20.37], [0.0, 13.43, 20.16], [0.0, 10.25, 31.32], [1.5, 8.7, 31.58], [1.5, 11.81, 29.16], [2.99, 10.25, 29.25], [2.99, 10.25, 26.97], [1.5, 11.81, 26.97], [1.49, 11.8, 24.72], [2.99, 10.25, 24.71], [2.99, 10.23, 22.49], [1.5, 11.8, 22.48], [1.5, 11.86, 20.33], [0.0, 10.27, 19.43], [0.0, 7.14, 31.32], [1.5, 5.59, 31.58], [1.5, 8.7, 29.16], [2.99, 7.14, 29.25], [2.99, 7.14, 26.97], [1.5, 8.69, 26.97], [1.49, 8.7, 24.66], [2.99, 7.15, 24.72], [2.99, 7.17, 22.52], [1.49, 8.7, 22.36], [1.5, 8.66, 20.15], [0.0, 7.06, 19.32], [0.0, 4.03, 31.32], [1.5, 2.48, 31.58], [1.5, 5.58, 29.16], [2.99, 4.03, 29.25], [2.99, 4.03, 26.97], [1.5, 5.58, 26.97], [1.49, 5.6, 24.72], [2.99, 4.04, 24.74], [2.99, 4.02, 22.49], [1.5, 5.59, 22.49], [1.5, 5.54, 20.36], [2.99, 3.98, 20.19]], "relaxed_positions_A": [[2.99, 1.73, 6.82], [1.49, 0.86, 8.98], [2.99, 0.0, 10.13], [2.99, 1.73, 11.29], [1.5, 0.86, 13.42], [2.99, 1.76, 15.65], [2.99, 15.51, 16.78], [1.5, 0.87, 17.94], [1.49, 4.32, 6.82], [2.99, 3.46, 8.98], [1.49, 2.59, 10.13], [1.49, 4.32, 11.29], [2.99, 3.46, 13.42], [1.5, 4.33, 15.64], [1.5, 2.63, 16.81], [2.99, 3.58, 18.04], [2.99, 6.91, 6.82], [1.49, 6.05, 8.98], [2.99, 5.19, 10.13], [2.99, 6.91, 11.29], [1.5, 6.05, 13.42], [-0.0, 6.9, 15.5], [2.99, 5.24, 16.75], [1.5, 6.28, 17.84], [1.49, 9.5, 6.82], [2.99, 8.64, 8.98], [1.49, 7.78, 10.13], [1.49, 9.51, 11.29], [2.99, 8.64, 13.42], [1.5, 9.51, 15.47], [1.5, 7.81, 16.57], [2.99, 8.66, 17.78], [2.99, 12.1, 6.82], [1.49, 11.23, 8.98], [2.99, 10.37, 10.13], [2.99, 12.1, 11.29], [1.5, 11.23, 13.42], [2.99, 12.11, 15.59], [2.99, 10.34, 16.57], [1.5, 10.99, 17.86], [1.49, 14.69, 6.82], [2.99, 13.82, 8.98], [1.49, 12.96, 10.13], [1.49, 14.69, 11.29], [0.0, 13.82, 13.42], [1.5, 14.67, 15.66], [1.5, 12.9, 16.78], [2.99, 13.7, 18.03], [0.0, 0.92, 31.36], [1.5, 14.91, 31.61], [1.49, 2.47, 29.2], [2.99, 0.91, 29.28], [2.99, 0.91, 27.01], [1.5, 2.47, 27.01], [1.5, 2.48, 24.76], [2.99, 0.91, 24.79], [2.99, 0.91, 22.61], [1.5, 2.47, 22.57], [1.5, 2.42, 20.45], [-0.0, 0.98, 19.57], [0.0, 13.36, 31.36], [1.5, 11.8, 31.61], [1.49, 14.91, 29.2], [2.99, 13.36, 29.28], [2.99, 13.35, 27.01], [1.5, 14.91, 27.01], [1.5, 14.89, 24.76], [2.99, 13.35, 24.78], [2.99, 13.38, 22.53], [1.5, 14.91, 22.55], [1.5, 14.96, 20.41], [-0.0, 13.42, 20.23], [0.0, 10.25, 31.36], [1.5, 8.69, 31.61], [1.49, 11.8, 29.2], [2.99, 10.25, 29.28], [2.99, 10.24, 27.01], [1.5, 11.8, 27.01], [1.5, 11.8, 24.72], [2.99, 10.24, 24.73], [2.99, 10.22, 22.51], [1.5, 11.8, 22.51], [1.5, 11.87, 20.38], [-0.0, 10.26, 19.51], [0.0, 7.14, 31.36], [1.5, 5.58, 31.61], [1.49, 8.69, 29.2], [2.99, 7.13, 29.28], [2.99, 7.13, 27.01], [1.5, 8.69, 27.01], [1.5, 8.69, 24.69], [2.99, 7.14, 24.74], [2.99, 7.15, 22.54], [1.5, 8.69, 22.42], [1.5, 8.65, 20.2], [-0.0, 7.07, 19.36], [0.0, 4.03, 31.36], [1.5, 2.47, 31.61], [1.49, 5.58, 29.2], [2.99, 4.02, 29.28], [2.99, 4.02, 27.01], [1.5, 5.58, 27.01], [1.5, 5.58, 24.73], [2.99, 4.03, 24.79], [2.99, 4.01, 22.55], [1.5, 5.57, 22.51], [1.5, 5.5, 20.38], [2.99, 3.96, 20.24]], "largest_force_eV_per_A": 0.03}, "run_times": ["structure search with the learned potential PET-MAD and D3 (108 atoms): 137 s on 16 vCPUs (AMD EPYC).", "r²SCAN+rVV10 relaxation of a slab in our DFT code, 3 runs (48 to 108 atoms): 27 to 348 s each on 16 vCPUs (AMD EPYC).", "r²SCAN+rVV10 single point of a slab in our DFT code, 3 runs (48 to 108 atoms): 24 to 132 s each on 16 vCPUs (AMD EPYC)."]}